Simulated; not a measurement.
{"material": "Li2CdPb", "space_group": "F-43m (216)", "method": "Plane-wave PAW DFT in our DFT code, on a perfect, fully ordered crystal, which may really be disordered, or stable only at another pressure or temperature. The main method, r²SCAN, relaxed it at 0 K within its space group, and searched its primitive cell for a lower electronic or magnetic state. Its Fermi surface is in r²SCAN, PBEsol, LAK (the meta-GGA of Lebeda, Aschebrock and Kümmel), HSE06 and r²SCAN with spin–orbit coupling, all from that structure and any moments, with no further search. Spin–orbit coupling is left out unless it's named. The interpolated bands were cut into sheets at a row of energies, for a thermal mean at 295 K, and Chambers's formula was summed over the electrons' semiclassical orbits on them, without magnetic breakdown. Except in any section on phonons, the scattering isn't calculated. Every state is assumed to have either the same mean free path λ or the same relaxation time, whose size then cancels from the weak-field Hall coefficient.", "definitions": "The Hall tensor R is that of E = (R B) × J, and is negative for electrons. Its mean is a third of its trace. The Hall density is 1/|eR|, from that mean, and counts the carriers only for a single round pocket. ρλ is the resistivity times an equal path, and its mean is that of the mean conductivity. The Hall mobility is the size of the mean R over the mean resistivity, so in an anisotropic metal it mixes directions. It's left out where the anisotropy is extreme, or puts it above the mobility for every choice of axes. The ballistic conductance is per area of the named plane. x lies along a, y in the plane of a and b, and z at right angles to both.", "tests": "Our tests, as shares of a Hall tensor's largest component (or of 0.5e-10 m³/C, if that is more), for assumed scattering: in the main method, finer meshes and sheets moved about 4,000 metals' tensors at 0 K by a median 0.3%, about one in 100 by over 10%, and the worst by 56%. Our own sum over the triangles stands in for the orbits where the usual sheets failed, where ρλ differs over tenfold between directions, or where the tensors at 0 and 295 K lie very far apart. In PBEsol, VASP with BoltzTraP2 repeated 131 cells of up to 8 atoms within a median 2.5% for equal paths and 5% for equal times, though a tenth were over about 20% off, and the worst 73%. The finer settings moved the mean transverse magnetoresistance at 100 T nm by a median 0.3% of itself and up to 20%, where it's over 0.001%. HSE06's k-mesh is twice as coarse as the others', and neither it nor the phonons' meshes were tested.", "lab_check": "Our Hall coefficients missed their lab check, which was fixed beforehand for equal paths. In 15 nonmagnetic compounds at room temperature, two of them silicides and none an aluminide, the main method's differed from the measured ones by a median 59%, with one sign wrong, and 5 of 14 elements' signs were wrong too. For equal times the compounds' differed by 57%, with no sign wrong. With the phonons' own scattering they differed by 39%, with no sign wrong, in the 14 that gave a value. Most of the measurements are of films or were read off figures, and three doubtful ones were left out. Other studies of three of our worst misses, which we looked for only afterwards, differ from those used by up to tenfold and lie nearer to ours, so these figures may overstate our errors up to twofold.", "doubts": ["Some of these results are doubtful; see the notes after them."], "with_the_phonons'_scattering": {"method": "The linearised Boltzmann equation was solved at 295 K, at each functional's own 0 K lattice and without spin–orbit coupling, with harmonic phonons and their couplings from density-functional perturbation theory. It leaves out thermal expansion, anharmonicity, defects and all other scattering. The mean free path is ρλ over the resistivity, averaged over three axes.", "no_result": {"r²SCAN": "Its harmonic phonons have imaginary modes, of up to 2.4i meV, beside which the scattering has no converged value.", "PBEsol": "Its harmonic phonons have imaginary modes, of up to 2.5i meV, beside which the scattering has no converged value.", "RPBE": "Its harmonic phonons have imaginary modes, of up to 2.8i meV, beside which the scattering has no converged value."}}, "Hall_coefficient_at_295_K_for_assumed_scattering_1e-10_m3_C": {"r²SCAN": {"equal_mean_free_paths": -13.7, "equal_relaxation_times": -4.7}, "PBEsol": {"equal_mean_free_paths": -7.91, "equal_relaxation_times": -1.58}, "LAK": {"equal_mean_free_paths": -10.1, "equal_relaxation_times": 6.57}, "HSE06": {"equal_mean_free_paths": -12.2, "equal_relaxation_times": -0.22}, "r²SCAN with spin–orbit coupling": {"equal_mean_free_paths": -42.4, "equal_relaxation_times": -45.7}}, "its_mean_for_equal_paths": {"sign": "All 5 methods with a value have it negative, though they share that assumption.", "range_across_methods_1e-10_m3_C": 34.5, "as_percent_of_their_mean_size": 200.0, "equal_times_give_the_opposite_sign_in": ["LAK"]}, "from_that_mean": {"r²SCAN": {"sign": "as of electrons", "Hall_density_1e22_per_cm3": 0.455, "Hall_density_per_atom": 0.0942, "Hall_mobility_for_each_nm_of_path_cm2_V_s": 2.64}, "PBEsol": {"sign": "as of electrons", "Hall_density_1e22_per_cm3": 0.79, "Hall_density_per_atom": 0.163, "Hall_mobility_for_each_nm_of_path_cm2_V_s": 2.29}, "HSE06": {"sign": "as of electrons", "Hall_density_1e22_per_cm3": 0.513, "Hall_density_per_atom": 0.106, "Hall_mobility_for_each_nm_of_path_cm2_V_s": 2.36}, "r²SCAN with spin–orbit coupling": {"sign": "as of electrons", "Hall_density_1e22_per_cm3": 0.147, "Hall_density_per_atom": 0.0305, "Hall_mobility_for_each_nm_of_path_cm2_V_s": 6.81}}, "by_band_in_r²SCAN_for_equal_paths": {"about": "The bands near the Fermi level, upwards in energy, but for those with next to no part. Two that a screw axis sticks together on a face of the zone count as one.", "bands": [{"percent_of_the_conductivity": 6.9, "part_of_the_mean_Hall_coefficient_1e-10_m3_C": 5.93}, {"percent_of_the_conductivity": 42.6, "part_of_the_mean_Hall_coefficient_1e-10_m3_C": 20.4}, {"percent_of_the_conductivity": 50.5, "part_of_the_mean_Hall_coefficient_1e-10_m3_C": -40.0}]}, "magnetoresistance": {"about": "The rise of the resistivity in a field, in % and to no finer than 0.001, for equal paths. It depends only on the field times the path. A mean is over fields and currents along x, y and z. These values have no lab check.", "transverse_mean": {"r²SCAN": {"100 T nm": 4.3, "1000 T nm": 160.0}, "PBEsol": {"100 T nm": 3.8, "1000 T nm": 120.0}, "LAK": {"100 T nm": 4.3, "1000 T nm": 160.0}, "HSE06": {"100 T nm": 4.2, "1000 T nm": 160.0}, "r²SCAN with spin–orbit coupling": {"100 T nm": 3.3, "1000 T nm": 120.0}}, "longitudinal_mean": {"r²SCAN": {"100 T nm": 3.8, "1000 T nm": 83.0}, "PBEsol": {"100 T nm": 3.9, "1000 T nm": 70.0}, "LAK": {"100 T nm": 3.6, "1000 T nm": 66.0}, "HSE06": {"100 T nm": 3.6, "1000 T nm": 73.0}, "r²SCAN with spin–orbit coupling": {"100 T nm": 2.3, "1000 T nm": 44.0}}}, "Fermi_surface": {"r²SCAN": {"rho_lambda_1e-16_ohm_m2": 51.9, "mean_speed_1e5_m_s": 8.37, "ballistic_conductance_1e15_S_m2": {"(001)": 0.149, "(110)": 0.143, "(111)": 0.141}}, "PBEsol": {"rho_lambda_1e-16_ohm_m2": 34.5, "mean_speed_1e5_m_s": 9.05, "ballistic_conductance_1e15_S_m2": {"(001)": 0.224, "(110)": 0.213, "(111)": 0.213}}, "LAK": {"rho_lambda_1e-16_ohm_m2": 54.0, "mean_speed_1e5_m_s": 7.76, "ballistic_conductance_1e15_S_m2": {"(001)": 0.14, "(110)": 0.138, "(111)": 0.137}}, "HSE06": {"rho_lambda_1e-16_ohm_m2": 51.5, "mean_speed_1e5_m_s": 8.51, "ballistic_conductance_1e15_S_m2": {"(001)": 0.148, "(110)": 0.144, "(111)": 0.143}}, "r²SCAN with spin–orbit coupling": {"rho_lambda_1e-16_ohm_m2": 62.2, "mean_speed_1e5_m_s": 7.35, "ballistic_conductance_1e15_S_m2": {"(001)": 0.118, "(110)": 0.121, "(111)": 0.122}}}, "at_0_K": {"Hall_coefficient_1e-10_m3_C": {"r²SCAN": {"equal_mean_free_paths": -14.3, "equal_relaxation_times": -5.26}, "LAK": {"equal_mean_free_paths": -10.7, "equal_relaxation_times": 6.11}, "HSE06": {"equal_mean_free_paths": -12.6, "equal_relaxation_times": -0.734}, "r²SCAN with spin–orbit coupling": {"equal_mean_free_paths": -43.4, "equal_relaxation_times": -47.1}}, "largest_change_of_a_component_with_finer_meshes_and_sheets_in_r²SCAN": {"equal_mean_free_paths": {"1e-10_m3_C": 0.012, "percent_of_the_largest_component": 0.1}, "equal_relaxation_times": {"1e-10_m3_C": 0.047, "percent_of_the_largest_component": 0.9}}}, "copper_calculated_likewise": {"Hall_coefficient_at_295_K_1e-10_m3_C": {"with_the_phonons'_scattering": {"r²SCAN": -0.399, "PBEsol": -0.389, "RPBE": -0.477}, "equal_mean_free_paths": {"r²SCAN": -0.357, "PBEsol": -0.358, "LAK": -0.35, "HSE06": -0.375}, "equal_relaxation_times": {"r²SCAN": -0.452, "PBEsol": -0.453, "LAK": -0.444, "HSE06": -0.472}}, "transverse_magnetoresistance_at_100_T_nm_percent": {"r²SCAN": 0.027, "PBEsol": 0.027, "LAK": 0.027, "HSE06": 0.028}}, "structure_in_r²SCAN": {"conventional_cell": {"lengths_A": [6.9185, 6.9185, 6.9185], "angles_deg": [90.0, 90.0, 90.0]}, "primitive_vectors_A": [[0.0, 3.4592, 3.4592], [3.4592, 0.0, 3.4592], [3.4592, 3.4592, 0.0]], "fractional_sites": [["Li", 0.0, 0.0, 0.0], ["Li", 0.25, 0.25, 0.25], ["Cd", 0.5, 0.5, 0.5], ["Pb", 0.75, 0.75, 0.75]]}, "notes_on_the_results": {"doubts": ["Its lattice has imaginary harmonic phonons at 295 K in r²SCAN, PBEsol and RPBE, of up to 2.8i meV. Whether the real crystal keeps this structure wasn't calculated. In PBEsol the program warned that its phonons hadn't converged with their meshes.", "In r²SCAN its bands' parts of the mean Hall coefficient for equal paths nearly cancel, so unequal scattering could change even its sign."]}, "run_times": ["r²SCAN relaxation of the crystal, with a search for lower electronic states, in our DFT code (4 atoms): 113 s on 32 vCPUs (Intel Xeon).", "r²SCAN Fermi sheets at 295 K, with their orbits in a magnetic field, in our DFT code (4 atoms): 136 s on 16 vCPUs (AMD EPYC).", "r²SCAN Fermi sheets at 0 K, with their orbits in a magnetic field, in our DFT code, 2 runs (4 atoms): 15 to 25 s each on 16 vCPUs (Intel Xeon).", "PBEsol Fermi sheets at 295 K, with their orbits in a magnetic field, in our DFT code (4 atoms): 65 s on 16 vCPUs (AMD EPYC).", "LAK Fermi sheets at 295 K, with their orbits in a magnetic field, in our DFT code (4 atoms): 80 s on 16 vCPUs (Intel Xeon).", "LAK Fermi sheets at 0 K, with their orbits in a magnetic field, in our DFT code (4 atoms): 19 s on 16 vCPUs (Intel Xeon).", "HSE06 Fermi sheets at 295 K, with their orbits in a magnetic field, in our DFT code (4 atoms): 96 s on 16 vCPUs (AMD EPYC).", "HSE06 Fermi sheets at 0 K, with their orbits in a magnetic field, in our DFT code (4 atoms): 42 s on 16 vCPUs (Intel Xeon).", "r²SCAN with spin–orbit coupling Fermi sheets at 295 K, with their orbits in a magnetic field, in our DFT code (4 atoms): 88 s on 16 vCPUs (AMD EPYC).", "r²SCAN with spin–orbit coupling Fermi sheets at 0 K, with their orbits in a magnetic field, in our DFT code (4 atoms): 35 s on 16 vCPUs (AMD EPYC 9755).", "r²SCAN phonons and their Hall coefficient, in our DFT code (4 atoms): 1,606 s on 32 vCPUs (AMD EPYC 9755).", "PBEsol relaxation of the crystal, with a search for lower electronic states, in our DFT code (4 atoms): 32 s on 32 vCPUs (AMD EPYC 9755).", "PBEsol phonons and their Hall coefficient, in our DFT code (4 atoms): 1,635 s on 32 vCPUs (AMD EPYC 9755).", "RPBE relaxation of the crystal, with a search for lower electronic states, in our DFT code (4 atoms): 34 s on 32 vCPUs (Intel Xeon).", "RPBE phonons and their Hall coefficient, in our DFT code (4 atoms): 848 s on 32 vCPUs (Intel Xeon)."]}